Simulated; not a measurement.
{"formula": "C8H6Br4", "space_group": "P-1", "property": "refractive index and optical absorption", "method": {"name": "r²SCAN+rVV10 by independent particles, moved to HSE06's gap, without excitons, local fields, phonons or spin–orbit coupling", "program": "dft", "known_error": "In our tests on three crystals of molecules or rare-gas atoms the refractive index was 6 to 9% too high, partly because their relaxed cells are denser than the measured ones."}, "notes": ["The onsets rest on HSE06's gap, which is too narrow in such crystals, and leave out excitons, which lower a real edge and so take back much of that error, or reverse it. In our two tests, that gap lay 0.3 and 0.4 eV above the measured edge of absorption.", "Coordinates of k are in the reciprocal axes of the conventional cell.", "The remaining notes are on the crystal's structure and ground state.", "In a crystal of molecules, the gap in r²SCAN+rVV10 was typically 35 to 45% narrower than by G₀W₀ in our tests."], "structure": {"cell": {"a": 6.963, "b": 7.533, "c": 10.415, "alpha": 108.97, "beta": 97.16, "gamma": 90.1}, "sites": [["C", "2i", 0.1658, 0.4266, 0.1892], ["C", "2i", 0.1839, 0.056, 0.2444], ["C", "2i", 0.2045, 0.4102, 0.3283], ["C", "2i", 0.2203, 0.2396, 0.3557], ["C", "2i", 0.2313, 0.5787, 0.4382], ["C", "2i", 0.2674, 0.2426, 0.4904], ["C", "2i", 0.275, 0.5796, 0.5719], ["C", "2i", 0.2949, 0.4104, 0.5979], ["H", "2i", 0.1461, 0.0629, 0.1423], ["H", "2i", 0.1646, 0.572, 0.1925], ["H", "2i", 0.2181, 0.7104, 0.4174], ["H", "2i", 0.2823, 0.11, 0.5098], ["H", "2i", 0.2952, 0.7119, 0.6555], ["H", "2i", 0.3321, 0.4107, 0.7022], ["Br", "2i", 0.0356, 0.0835, 0.7259], ["Br", "2i", 0.0919, 0.6777, 0.9086], ["Br", "2i", 0.3679, 0.3172, 0.0748], ["Br", "2i", 0.4157, 0.9038, 0.2305]], "relaxed_in": "r²SCAN+rVV10", "starting_structure": "a measured one from the Crystallography Open Database"}, "values": {"refractive_index_at_long_wavelengths": 1.88, "electronic_permittivity": 3.55, "refractive_index_at_589_nm": 1.94, "refractive_index_at_589_nm_by_polarisation": {"at 36° from b": 1.91, "at 24° from a": 1.92, "at 48° from c": 1.99}, "birefringence_at_long_wavelengths": 0.071, "birefringence_at_589_nm": 0.085, "abbe_number": 21, "onset_of_direct_absorption_at_1_per_μm_eV": 4.31, "onset_above_band_gap_eV": 0.11, "onset_of_direct_absorption_at_10_per_μm_eV": 4.4, "direct_absorption_at_589_nm_per_μm": 0, "efficiency_of_an_ideal_solar_cell_0.5_μm_thick_by_direct_absorption_percent": 0.0}, "ground_state": {"method": "r²SCAN+rVV10", "program": "dft", "energy_above_hull_meV_per_atom": 167, "magnetic_order": "none"}, "notes_on_the_results": {"notes": ["Every transition is moved up by 0.74 eV, which makes the least direct gap 4.30 eV, as in HSE06. The band gap in HSE06 is 4.20 eV, and without phonons nothing is absorbed between the two.", "The transition across r²SCAN+rVV10's least direct gap, at a point near k = (0.05, 0.35, 0.31), is weak: its Kane energy 2|p|²/m is 0.02 eV, as a mean over polarisations. The first transition at that point whose mean Kane energy is 1 eV or more lies 0.62 eV higher. But absorption is strong just above that gap, so the transition across the least direct gap doesn't describe the edge.", "The polarisations' onsets lie close together: their spread, from where one reaches 1 per μm to where all do, is 0.06 eV.", "Up to 11 eV, the mean ε₂, smoothed by 0.1 eV, has peaks of 3.4 at 4.6 eV, 5.2 at 5.5 eV and 4.1 at 9.8 eV.", "The remaining notes are on the crystal's structure and ground state.", "Its volume ends 5% smaller than in the measured structure from which it began. The calculation leaves out thermal and zero-point expansion."]}, "run_times": {"this_property": ["HSE06 single point with band energies (36 atoms, 12 k-points, bands at 6 k-points): 37 s on 16 vCPUs (Intel Xeon).", "r²SCAN+rVV10 single point with independent-particle optics (36 atoms, 48 k-points, 175 bands, k·p interpolation between the k-points): 34 s on 16 vCPUs (Intel Xeon).", "r²SCAN+rVV10 single point with independent-particle optics (36 atoms, 48 k-points, 1 k-point for the optics, 63 empty bands): 25 s on 16 vCPUs (Intel Xeon).", "Together these used 26 vCPU-minutes."]}}